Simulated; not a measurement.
{"material": "amorphous SiO₂/largely crystalline HfO₂ with an oxide layer of 75% Dy and 25% La", "family": "dipole layers between amorphous silica and largely crystalline hafnia", "design": {"dopant": "La", "codopant": "Dy", "share": 75}, "added_cations_1e14_per_cm2": {"Dy": 5.44, "La": 1.81}, "method": "Learned potentials made this structure. NEP89 quenched the two films, and PET-MAD relaxed them, and then, with every mass set to 25 u, melted the middle of the stack at 5000 K, held it at 3200 K for 4.5 ps, cooled it to 1400 K in 9 ps and then to 100 K, and relaxed it. r²SCAN in our DFT code at 500 eV (PAW, Γ point, dipole correction) then relaxed it for up to 12 steps, towards 0.12 eV/Å. Atoms tagged 0 stayed where the potentials put them, and those tagged 2 moved as one body. The undoped stacks' and crystalline oxides' values were calculated beforehand in our DFT code, with the same PAW files. A threshold shift is the vacuum step of a blank, which is the same stack with a layer of HfO₂, less this stack's. The learned potential is poor for open 4f shells, so it melted Y in place of Dy, and only the DFT relaxation tells the two apart. There Dy is trivalent, with its 4f electrons held in the core, so their levels are left out of the gap.", "check_against_measurements": "This method missed its check: for six elements, differences between mean shifts were 0.32 V off, where 0.25 was allowed and predicting no change gives 0.44. That supports a large change's direction, and not its size. The other quantities are unchecked. Measured with Dy alone, in other stacks: about −0.25 V from a 1 nm cap, of which an unknown share reached the interface (Van Elshocht et al., Journal of Vacuum Science and Technology B 27, 209, 2009).", "limits": "There is no silicon channel, gate metal or fixed charge, and the layer was put at the interface by hand. The potentials have no explicit long-range electrostatics. PET-MAD's energies favour large dipoles more than r²SCAN's do, so it probably exaggerates differences between layers. The slab's free faces can set its gap. The melt's height is fixed by an assumed volume for each oxide, which the added thickness mostly repeats.", "note": "This is one small glass. Its step scatters from glass to glass by 0.6 to 1.2 V, depending on the layer, so only the mean of many is a prediction. A state's shares are as our DFT code divides it among the atoms, and another division would give other shares.", "caution": "Some of these results are doubtful; see the notes after them.", "zero_of_the_shifts": "The blank only adds HfO₂ to HfO₂, which should shift nothing, yet its vacuum step lies 0.26 ± 0.05 V from that of the stack with no layer, for an unknown cause. So the zero of these shifts is unsure by about that much, and those from the blank were mostly more negative than the measured ones.", "threshold_shift_of_all_cells_V": {"mean": -0.403, "standard_error": 0.076, "cells": 128, "mean_from_the_stack_with_no_layer": -0.138}, "r2SCAN": {"vacuum_step_hafnia_less_silica_eV": -0.094, "slab_gap_eV": 4.031, "highest_filled_state_shares": {"O": 0.95, "Si": 0.0, "Hf": 0.05, "La": 0.0, "Dy": 0.01}, "lowest_empty_state_shares": {"O": 0.6, "Si": 0.15, "Hf": 0.03, "La": 0.19, "Dy": 0.03}, "threshold_shift_V": -0.79, "largest_force_left_eV_per_angstrom": 0.099, "dopants": {"Dy": {"effective_coordination_number": 5.18, "oxygen_bond_angstrom": 2.253, "share_of_its_oxygens_on_Si": 0.25, "share_of_its_oxygens_on_Hf": 0.79}, "La": {"effective_coordination_number": 4.19, "oxygen_bond_angstrom": 2.354, "share_of_its_oxygens_on_Si": 0.56, "share_of_its_oxygens_on_Hf": 0.56}}, "Si_O_Si_bridges": 44, "oxygens_on_one_Si": 9, "O_O_bonds": 0}, "structure_from_the_learned_potentials": {"cell_angstrom": [10.5, 10.5, 29.0], "elements": "O Si O O O O Si O O O Si O O Si O O Si Si Si O O Si O O O Si Si O Si O O O Si O O Si Si O O Si O Si O Si O O O O Si Si O O Si O O Si O O Si O O O O O O O Si O O O Si O O O Hf O O O O O Hf O O Hf O O Hf O O O Hf O O O Hf O O O Hf O Hf O O O O O O O O O O O Hf O O Hf Hf Hf O O Hf O O Hf Hf Hf Hf Hf Hf Hf O O O Hf Hf Hf O O O O O O Hf O La Dy Dy O Dy O O O O Dy O O O La O O O Dy Dy O", "tags": "01001000101100110111010010110011010010011000100000010010000101110110111111221222111211221221211221211122211212222211212222212122211111112111121211111111111111111111", "positions_angstrom": [[7.891, 5.193, 6.228], [9.399, 1.726, 10.201], [6.822, 0.282, 7.958], [1.609, 0.13, 7.908], [1.798, 1.411, 10.199], [0.536, 1.276, 5.787], [8.693, 3.921, 6.892], [8.406, 7.182, 7.929], [4.182, 6.114, 12.511], [0.491, 7.145, 7.821], [9.13, 4.567, 10.026], [7.845, 1.84, 9.759], [2.058, 3.404, 5.278], [9.74, 7.282, 8.868], [4.697, 5.125, 9.684], [7.151, 9.026, 9.811], [4.563, 2.6, 8.166], [10.162, 9.109, 14.075], [4.389, 4.521, 12.864], [7.883, 4.689, 11.034], [5.439, 8.671, 7.661], [9.517, 9.307, 11.302], [3.94, 5.146, 5.139], [1.858, 6.798, 5.548], [2.346, 5.073, 9.542], [4.308, 0.776, 5.838], [7.444, 4.235, 12.567], [3.388, 8.739, 12.366], [6.03, 9.64, 8.811], [7.02, 7.79, 5.755], [6.124, 0.135, 12.207], [5.757, 7.975, 11.827], [7.302, 1.797, 8.224], [9.818, 8.592, 9.87], [4.41, 7.724, 5.393], [0.564, 7.515, 6.225], [6.524, 9.369, 11.292], [9.622, 7.086, 5.597], [4.414, 2.258, 5.089], [3.495, 4.122, 10.22], [9.518, 0.456, 11.225], [1.221, 1.483, 8.71], [6.127, 2.892, 8.264], [3.434, 6.524, 5.875], [7.593, 5.526, 13.518], [3.928, 3.719, 7.212], [5.436, 10.142, 5.48], [4.317, 1.161, 7.43], [8.194, 6.815, 6.349], [3.628, 3.622, 5.623], [8.135, 2.38, 6.94], [4.342, 9.336, 15.668], [0.884, 2.815, 6.207], [3.536, 6.479, 7.485], [10.102, 1.357, 8.808], [1.424, 10.497, 6.286], [8.848, 4.271, 8.453], [2.868, 0.084, 5.55], [5.616, 8.594, 6.044], [9.846, 6.03, 9.932], [0.703, 9.109, 5.968], [5.809, 3.946, 12.397], [3.287, 3.797, 11.802], [4.995, 10.024, 9.989], [10.112, 3.799, 6.119], [3.917, 2.654, 9.643], [3.54, 6.157, 9.06], [1.507, 2.741, 7.723], [8.133, 2.886, 13.105], [0.027, 8.806, 12.472], [4.173, 7.504, 11.67], [3.631, 7.399, 10.124], [4.699, 5.982, 18.117], [6.106, 1.414, 15.155], [9.982, 0.76, 22.381], [8.235, 10.143, 22.095], [2.857, 2.498, 16.041], [6.483, 9.821, 23.906], [8.233, 7.42, 21.902], [8.23, 2.17, 21.895], [1.596, 2.373, 17.522], [4.903, 8.53, 18.137], [10.472, 5.832, 20.177], [4.732, 8.674, 23.484], [3.0, 0.6, 20.346], [10.287, 7.145, 17.163], [1.231, 8.676, 23.487], [1.231, 4.897, 22.097], [2.513, 8.483, 19.581], [4.731, 10.144, 22.092], [8.231, 3.421, 23.481], [6.498, 3.418, 19.686], [8.232, 4.895, 22.095], [0.738, 4.244, 18.07], [6.461, 5.029, 18.484], [2.983, 2.128, 23.851], [2.986, 7.38, 23.86], [5.904, 4.102, 16.795], [6.482, 6.009, 22.386], [4.917, 1.475, 17.55], [2.972, 9.309, 14.284], [7.804, 9.06, 17.927], [4.73, 4.896, 22.096], [6.478, 7.381, 23.854], [6.481, 2.129, 23.849], [2.638, 2.999, 19.216], [9.787, 0.484, 20.248], [4.728, 7.421, 21.9], [8.435, 2.741, 17.839], [4.73, 2.17, 21.895], [9.978, 2.127, 23.854], [1.231, 10.145, 22.094], [2.981, 0.76, 22.38], [1.228, 7.423, 21.905], [10.418, 8.586, 19.511], [8.217, 2.224, 19.704], [8.233, 8.673, 23.485], [1.116, 7.057, 19.067], [2.98, 9.822, 23.907], [1.228, 2.172, 21.897], [4.73, 3.421, 23.481], [9.983, 9.82, 23.91], [9.979, 7.378, 23.863], [1.205, 6.84, 15.717], [9.981, 6.011, 22.389], [1.317, 10.144, 19.752], [1.23, 3.423, 23.483], [6.484, 0.758, 22.379], [2.98, 6.011, 22.388], [4.404, 7.337, 16.56], [6.314, 7.11, 15.857], [2.802, 5.978, 20.198], [8.044, 5.883, 17.573], [4.9, 2.73, 15.941], [4.384, 7.268, 19.69], [1.064, 4.046, 20.1], [6.481, 4.569, 23.909], [6.22, 6.356, 20.144], [1.083, 8.849, 14.881], [9.897, 3.167, 20.186], [3.097, 7.234, 14.906], [9.981, 4.568, 23.911], [8.29, 7.699, 16.646], [2.98, 4.569, 23.911], [1.467, 2.963, 14.25], [4.626, 1.968, 19.635], [7.645, 0.823, 13.768], [9.659, 0.096, 14.203], [9.522, 4.243, 16.778], [1.285, 0.516, 18.025], [6.797, 0.667, 20.142], [0.232, 2.543, 15.999], [3.954, 3.987, 14.296], [8.407, 9.193, 20.024], [9.314, 7.809, 14.696], [2.369, 6.879, 17.34], [7.319, 9.367, 15.171], [3.599, 0.758, 11.428], [0.677, 5.074, 15.084], [8.045, 8.985, 12.053], [9.936, 3.229, 10.626], [6.043, 10.206, 16.793], [7.111, 7.56, 13.786], [2.732, 0.667, 13.571]]}, "structure_after_r2SCAN": {"cell_angstrom": [10.5, 10.5, 29.0], "elements": "O Si O O O O Si O O O Si O O Si O O Si Si Si O O Si O O O Si Si O Si O O O Si O O Si Si O O Si O Si O Si O O O O Si Si O O Si O O Si O O Si O O O O O O O Si O O O Si O O O Hf O O O O O Hf O O Hf O O Hf O O O Hf O O O Hf O O O Hf O Hf O O O O O O O O O O O Hf O O Hf Hf Hf O O Hf O O Hf Hf Hf Hf Hf Hf Hf O O O Hf Hf Hf O O O O O O Hf O La Dy Dy O Dy O O O O Dy O O O La O O O Dy Dy O", "tags": "01001000101100110111010010110011010010011000100000010010000101110110111111221222111211221221211221211122211212222211212222212122211111112111121211111111111111111111", "positions_angstrom": [[7.891, 5.193, 6.228], [9.396, 1.753, 10.183], [6.822, 0.282, 7.958], [1.609, 0.13, 7.908], [1.788, 1.455, 10.192], [0.536, 1.276, 5.787], [8.693, 3.921, 6.892], [8.406, 7.182, 7.929], [4.026, 6.249, 12.45], [0.491, 7.145, 7.821], [9.1, 4.587, 10.028], [7.84, 1.86, 9.75], [2.058, 3.404, 5.278], [9.74, 7.282, 8.868], [4.651, 5.182, 9.678], [7.139, 9.019, 9.798], [4.563, 2.6, 8.166], [9.95, 9.285, 14.025], [4.274, 4.666, 12.795], [7.845, 4.748, 11.015], [5.439, 8.671, 7.661], [9.442, 9.339, 11.276], [3.94, 5.146, 5.139], [1.858, 6.798, 5.548], [2.299, 5.122, 9.498], [4.308, 0.776, 5.838], [7.333, 4.361, 12.545], [3.275, 8.885, 12.286], [6.03, 9.64, 8.811], [7.02, 7.79, 5.755], [6.064, 0.204, 12.202], [5.655, 8.066, 11.796], [7.302, 1.797, 8.224], [9.796, 8.595, 9.86], [4.41, 7.724, 5.393], [0.564, 7.515, 6.225], [6.445, 9.447, 11.249], [9.622, 7.086, 5.597], [4.414, 2.258, 5.089], [3.444, 4.168, 10.174], [9.518, 0.473, 11.162], [1.221, 1.483, 8.71], [6.127, 2.892, 8.264], [3.434, 6.524, 5.875], [7.479, 5.648, 13.501], [3.928, 3.719, 7.212], [5.436, 10.142, 5.48], [4.317, 1.161, 7.43], [8.194, 6.815, 6.349], [3.628, 3.622, 5.623], [8.135, 2.38, 6.94], [4.088, 9.523, 15.496], [0.884, 2.815, 6.207], [3.536, 6.479, 7.485], [10.098, 1.401, 8.782], [1.424, 10.497, 6.286], [8.848, 4.271, 8.453], [2.868, 0.084, 5.55], [5.616, 8.594, 6.044], [9.847, 6.032, 9.926], [0.703, 9.109, 5.968], [5.699, 4.117, 12.314], [3.209, 3.875, 11.75], [5.033, 10.056, 10.012], [10.112, 3.799, 6.119], [3.897, 2.7, 9.625], [3.499, 6.211, 9.06], [1.507, 2.741, 7.723], [7.972, 3.007, 13.112], [-0.057, 8.889, 12.473], [4.066, 7.641, 11.622], [3.564, 7.489, 10.067], [4.328, 6.266, 18.024], [5.813, 1.623, 15.122], [9.544, 1.207, 22.252], [7.796, 10.59, 21.965], [2.548, 2.894, 15.988], [6.044, 10.268, 23.777], [7.795, 7.867, 21.773], [7.792, 2.617, 21.765], [1.211, 2.749, 17.408], [4.501, 8.813, 17.972], [10.062, 6.26, 20.034], [4.293, 9.121, 23.354], [2.576, 1.049, 20.22], [9.97, 7.595, 17.105], [0.793, 9.123, 23.358], [0.793, 5.344, 21.967], [2.128, 8.914, 19.434], [4.293, 10.592, 21.962], [7.793, 3.868, 23.351], [6.134, 3.8, 19.543], [7.794, 5.342, 21.965], [0.236, 4.54, 17.911], [6.124, 5.412, 18.387], [2.545, 2.576, 23.721], [2.548, 7.827, 23.73], [5.607, 4.378, 16.728], [6.044, 6.456, 22.256], [4.548, 1.724, 17.481], [2.699, 9.452, 14.172], [7.362, 9.324, 17.914], [4.291, 5.343, 21.966], [6.04, 7.828, 23.725], [6.043, 2.576, 23.719], [2.229, 3.432, 19.085], [9.345, 0.913, 20.124], [4.29, 7.868, 21.77], [8.102, 2.933, 17.679], [4.291, 2.617, 21.765], [9.54, 2.575, 23.724], [0.793, 10.592, 21.964], [2.543, 1.207, 22.25], [0.79, 7.87, 21.775], [10.008, 9.013, 19.432], [7.831, 2.562, 19.573], [7.795, 9.12, 23.356], [0.712, 7.495, 18.964], [2.542, 10.269, 23.778], [0.79, 2.62, 21.768], [4.292, 3.868, 23.351], [9.545, 10.267, 23.781], [9.541, 7.825, 23.733], [0.86, 7.104, 15.674], [9.543, 6.458, 22.259], [0.916, 10.552, 19.652], [0.792, 3.87, 23.353], [6.045, 1.205, 22.25], [2.542, 6.458, 22.258], [4.076, 7.543, 16.426], [5.977, 7.306, 15.725], [2.375, 6.396, 20.072], [7.737, 6.178, 17.442], [4.621, 2.979, 15.9], [3.964, 7.618, 19.554], [0.614, 4.458, 19.957], [6.043, 5.016, 23.779], [5.83, 6.765, 20.019], [0.831, 9.122, 14.898], [9.433, 3.619, 20.085], [2.752, 7.406, 14.798], [9.543, 5.015, 23.781], [7.986, 8.044, 16.61], [2.541, 5.016, 23.781], [1.192, 3.275, 14.15], [4.219, 2.39, 19.518], [7.409, 0.981, 13.827], [9.424, 0.26, 14.08], [9.067, 4.448, 16.552], [0.865, 0.914, 17.927], [6.351, 1.058, 20.029], [-0.098, 2.81, 15.815], [3.817, 4.18, 14.224], [8.002, 9.573, 19.961], [9.09, 7.994, 14.617], [2.029, 7.174, 17.27], [7.114, 9.542, 15.213], [3.59, 0.89, 11.485], [0.341, 5.349, 14.999], [7.965, 9.042, 12.012], [9.902, 3.256, 10.638], [5.661, 10.439, 16.782], [6.948, 7.68, 13.762], [2.553, 0.829, 13.475]]}, "notes_on_the_results": {"known_limit": "Where our DFT code holds a lanthanide's 4f shell in the core, it uses pslibrary's PAW files with an added f projector. That projector was set by agreement with VASP, so a repeat in VASP isn't wholly independent. "}, "run_times": ["melt and quench of 2 cells with the learned potential PET-MAD, 64 runs (164 atoms): 2,496 to 7,906 s each on 4 vCPUs (AMD EPYC, Intel Xeon).", "r²SCAN relaxation in our DFT code, 128 runs (164 atoms): 144 to 1,318 s each on 16 vCPUs (AMD EPYC, Intel Xeon).", "HSE06 single point in our DFT code, 4 runs (164 atoms): 440 to 667 s each on 16 vCPUs (AMD EPYC)."]}